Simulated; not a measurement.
{"formula": "K3PbMg2Cl9", "space_group": "P-3m1", "property": "band gap", "method": {"name": "HSE06, without phonons or spin–orbit coupling, but for the values that name the coupling", "program": "dft", "known_error": "In our tests on ten halides of Tl or Pb, HSE06 without spin–orbit coupling missed the measured gap by 0.3 eV on average, either way."}, "notes": ["The change that spin–orbit coupling makes to the gap is from HSE06 made self-consistent with it.", "In our tests on five halides of Tl or Pb, HSE06's gap with the coupling was 0.4 to 1.0 eV narrower than the measured one."], "structure": {"cell": {"a": 7.147, "c": 9.363}, "sites": [["K", "1a", 0, 0, 0], ["K", "2d", "1/3", "2/3", 0.2774], ["Pb", "1b", 0, 0, 0.5], ["Mg", "2d", "1/3", "2/3", 0.8454], ["Cl", "3e", 0.5, 0, 0], ["Cl", "6i", 0.1709, 0.8291, 0.6976]], "relaxed_in": "r²SCAN+rVV10", "starting_structure": "a calculated one from the Alexandria database"}, "values": {"band_gap_eV": 5.17, "gap_type": "indirect", "valence_top_at": "K", "conduction_bottom_at": "A", "least_direct_gap_eV": 5.37, "least_direct_gap_at": "M", "band_gap_with_spin_orbit_eV": 4.37, "least_direct_gap_with_spin_orbit_eV": 4.65}, "ground_state": {"method": "r²SCAN+rVV10", "program": "dft", "energy_above_hull_meV_per_atom": 69, "band_gap_eV": 4.74, "band_gap_with_spin_orbit_eV": 3.85, "magnetic_order": "none"}, "run_times": {"this_property": ["HSE06 single point with band energies, 2 runs (15 atoms, 18 k-points): 21 s (bands at 1 k-point) and 32 s (bands at 2 k-points) on 16 vCPUs (Intel Xeon).", "HSE06+SOC single point with band energies (15 atoms, 18 k-points, bands at 1 k-point): 53 s on 32 vCPUs (Intel Xeon).", "Together these used 42 vCPU-minutes."]}}